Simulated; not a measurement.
{"series": "Loss of iBu from M(iBu)Cl as a radical, in the gas", "what_changes": "the central atom, M", "about": "These values are gathered from the members' own records, and the series may have further members that aren't given here. A pair of members is compared in the methods that have both. The methods disagree on it if two put it in opposite orders, each by more than any stated margin, and it's otherwise too close to tell if one is within that margin. Signs are counted likewise. A percentage is null where the mean size is within the margin. Agreement between methods doesn't show that they're right.", "quantities": [{"quantity": "the reaction's enthalpy at 298 K, in kJ/mol", "methods_and_checks": ["Single points, in Gaussian bases, on PBE0-D3(BJ) structures, with shared vibrational and spin–orbit terms. CCSD(T) is in a triple-zeta basis, with MP2's correction to quadruple zeta. A member may never have been made. The check that follows covers only the members that are marked as within it. On 36 measured main-group bond enthalpies (nearly all to H, halogens or alkyls, and none of them to Ga or In), ωB97M-V is off by a mean of 10 kJ/mol (3.1%), and passes the marks that were set beforehand."], "members": [{"member": "Mg(iBu)Cl", "ωB97M-V": 259.2, "PBE0-D3(BJ)": 235.8, "r²SCAN-D4": 222.9, "ωB97M(2)": 245.6, "CCSD(T)": 253.0}, {"member": "Zn(iBu)Cl", "note": "Bonds like this one missed the check: ωB97M-V puts the first bonds of ZnEt2, CdMe2 and HgMe2 15 to 26% over their measured values, and CCSD(T) is high too.", "ωB97M-V": 300.6, "PBE0-D3(BJ)": 286.8, "r²SCAN-D4": 279.7, "ωB97M(2)": 307.3, "CCSD(T)": 320.3}, {"member": "Se(iBu)Cl", "note": "It's within the check.", "ωB97M-V": 258.2, "PBE0-D3(BJ)": 255.9, "r²SCAN-D4": 240.1, "ωB97M(2)": 268.5, "CCSD(T)": 264.1}, {"member": "Te(iBu)Cl", "note": "It's within the check. TeCl has a degenerate ground state, whose spin–orbit lowering (about 22 kJ/mol to first order) is treated only roughly, and may be missed in part or wholly. Every method shares that error.", "ωB97M-V": 216.3, "PBE0-D3(BJ)": 215.7, "r²SCAN-D4": 198.4, "ωB97M(2)": 227.4, "CCSD(T)": 224.5}], "agreement": {"margin": 4.0, "all methods": {"on_each_member's_sign": {"agree": 4, "disagree": 0}, "on_each_pair's_order": {"agree": 5, "disagree": 0, "too_close_to_tell": 1}}, "PBE0-D3(BJ) against ωB97M-V": {"on_each_member's_sign": {"agree": 4, "disagree": 0}, "on_each_pair's_order": {"agree": 5, "disagree": 0, "too_close_to_tell": 1}, "mean_difference": -10.0, "mean_absolute_difference_as_percent_of_the_mean_size": 3.9, "mean_absolute_difference_in_changes_between_members_as_percent_of_their_mean_size": 31.5}, "r²SCAN-D4 against ωB97M-V": {"on_each_member's_sign": {"agree": 4, "disagree": 0}, "on_each_pair's_order": {"agree": 5, "disagree": 0, "too_close_to_tell": 1}, "mean_difference": -23.3, "mean_absolute_difference_as_percent_of_the_mean_size": 9.0, "mean_absolute_difference_in_changes_between_members_as_percent_of_their_mean_size": 22.8}, "ωB97M(2) against ωB97M-V": {"on_each_member's_sign": {"agree": 4, "disagree": 0}, "on_each_pair's_order": {"agree": 5, "disagree": 0, "too_close_to_tell": 1}, "mean_difference": 3.62, "mean_absolute_difference_as_percent_of_the_mean_size": 4.0, "mean_absolute_difference_in_changes_between_members_as_percent_of_their_mean_size": 30.6}, "CCSD(T) against ωB97M-V": {"on_each_member's_sign": {"agree": 4, "disagree": 0}, "on_each_pair's_order": {"agree": 5, "disagree": 0, "too_close_to_tell": 1}, "mean_difference": 6.9, "mean_absolute_difference_as_percent_of_the_mean_size": 3.9, "mean_absolute_difference_in_changes_between_members_as_percent_of_their_mean_size": 31.5}}}, {"quantity": "the length of the bond that breaks, in Å", "methods_and_checks": ["Relaxed in PBE0-D3(BJ), in the DFT code. On 33 measured gas-phase bond lengths, PBE0-D3(BJ) is off by a mean of 0.009 Å (0.5%), and passes the marks that were set beforehand."], "members": [{"member": "Mg(iBu)Cl", "PBE0-D3(BJ)": 2.088}, {"member": "Zn(iBu)Cl", "PBE0-D3(BJ)": 1.929}, {"member": "Se(iBu)Cl", "PBE0-D3(BJ)": 1.943}, {"member": "Te(iBu)Cl", "PBE0-D3(BJ)": 2.139}]}]}